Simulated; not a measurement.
{"formula": "Ba2Mn2OSe2F2", "space_group": "I4/mmm", "property": "barrier to an ion's migration", "of": {"ion": "Ba", "charge": 2, "mechanism": "interstitial", "path": "the easiest"}, "method": {"name": "HSE06 in a supercell, on paths from nudged elastic bands in the learned potential PET-OMat", "program": "The DFT code, with UPET 0.3.1 and ASE 3.30 for the paths", "known_error": "In our tests on 21 barriers of charged defects in insulators, nearly all of them vacancies, HSE06 missed the measured one by 0.16 eV on average and was too low in 17, where r²SCAN missed by 0.13 eV; none of those tests was on a magnet."}, "notes": ["The barrier is the least energy, above the lowest form of one isolated interstitial, at which the hops that were found join into an endless path. The energy to make the interstitial, its binding to other defects, and zero-point motion are left out.", "The supercell has 81 atoms and repeats every 12.7 Å, with the crystal's lattice held. The interstitial is made by adding Ba²⁺, against a uniform background charge, so no polaron goes with it. The lattice is r²SCAN's, and HSE06's own could give another barrier. The potential has no notion of charge, so its own energies may be those of another charge.", "The potential's own figures and the hops' lengths come from structures that the learned potential PET-OMat relaxed and DFT didn't. The potential was trained on PBE, and has no notion of charge.", "HSE06 samples the supercell's whole zone with one special k-point.", "Fixed settings of the search for hops, unless a run says otherwise: BFGS relaxes the defect's forms to 0.015 eV/Å or for 150 steps, whichever comes first. Each hop is first relaxed halfway along, in up to 5 of the roomiest ways past the atoms in between. Only hops that may bear on a barrier, and a few more, get a band, by one of those ways. Another way gets one only if its middle lies below that band's top, so a lower way can be missed. A band starts with 5 to 9 images between its ends, and has springs of 1 eV/Å² and the improved tangent. FIRE moves it to 0.3 eV/Å or for 25 steps, and then, with its top image climbing and looser limits for the others, to 0.04 eV/Å or for 80 steps. A band that passes a resting place is split there. A top image that hasn't settled is then moved on its own, by BFGS. A hop is given up if its ends relax to other places, if over 0.12 eV/Å is left on its top image, or if an atom jumps over 2.2 Å between images. In a larger cell BFGS relaxes each form and saddle to 0.01 eV/Å or for 110 steps, with a saddle kept from moving along its unstable mode, or along its band if none is found. It counts as lost there if its fastest atom's distance to one of its 4 nearest neighbours changes by over 0.3 Å. Any band still running 120 minutes into the search is stopped, and so is any relaxation at 180 minutes.", "Fixed settings of the denser bands in PET-OMat: up to 12 hops that still have no saddle, and may decide the easiest path or the barrier that was asked for, get such bands from two starts, and keep the lower. Those have 7 to 35 images between their ends, whatever number the run has set, and springs of 5 eV/Å². FIRE moves them whole for up to 250 steps, and only then do their top images climb, by BFGS. They are given up 220 minutes into the search, and in this potential the search's other two limits on time are 180 minutes longer than usual.", "Fixed settings of DFT's correction of a hop: it takes up to 10 quasi-Newton steps, which start from the potential's force constants and move no atom over 0.2 Å. They end once the next is predicted to change the energy by under 0.02 eV, or 0.06 after the last that is allowed, and that change is added. A saddle whose first forces reach 0.15 eV/Å (rms) is also tested by a step off it, if any step is left. HSE06 takes its own such steps after the semilocal functional's, from that one's geometry and force constants wherever it has settled the cell.", "The remaining notes are on the crystal's structure and ground state.", "r²SCAN can choose the wrong magnetic order, or give one to a crystal that really has none."], "caution": "Some of these results are doubtful; see the notes after them.", "structure": {"cell": {"a": 4.239, "c": 19.886}, "sites": [["Ba", "4e", 0, 0, 0.1715], ["Mn", "4c", 0, 0.5, 0], ["O", "2a", 0, 0, 0], ["Se", "4e", 0, 0, 0.4073], ["F", "4d", 0, 0.5, 0.25]], "relaxed_in": "r²SCAN", "starting_structure": "a calculated one from the Materials Project"}, "values": {"barrier_eV": 0.67, "path_crosses_the_crystal": "in the ab plane", "hops_calculated_in_DFT": [{"between": "form A and form B", "length_Å": 1.79, "saddle_above_the_lowest_form_eV": 0.67}, {"between": "form A and form A", "length_Å": 2.56, "saddle_above_the_lowest_form_eV": 0.75}], "neighbours_of_the_moving_ion": {"at_the_limiting_saddle": "3 F at 2.29 to 2.43 Å and 1 Se at 2.98 Å", "nearest_other_atom_there": "F at 3.04 Å"}, "by_the_learned_potential_alone": {"barrier_without_size_correction_eV": 0.68, "energies_along_the_limiting_hop_without_size_correction_eV": [0.01, 0.17, 0.28, 0.46, 0.68, 0.47, 0.32], "limiting_hop_bows_by_Å": 0.4}}, "ground_state": {"method": "r²SCAN", "program": "dft", "energy_above_hull_meV_per_atom": 0, "magnetic_order": "antiferromagnetic"}, "notes_on_the_results": {"notes": ["As the potential relaxes it in this supercell, without DFT, the interstitial can rest in several forms. Form A is at (0.00, 0.08, 0.26), with 4 F at 2.39 to 2.49 Å, 1 Se at 2.95 Å and 3 Ba at 3.05 to 3.44 Å. Form B, which is 0.33 eV higher, is at (0.00, 0.50, 0.23), with 5 F at 2.34 to 2.66 Å, 2 Se at 3.25 Å and 4 Ba at 3.10 to 3.46 Å (1 atom of F has moved 1.9 Å).", "As the potential relaxes it, form A has equivalent places 0.7 Å apart, which the search counts as one. No saddle was sought for the step between them, so if the path needs that step, the barrier may be higher.", "The barrier isn't corrected for the strain between the defect and its periodic copies, which is often worth 0.1 eV. The potential's correction, from a cell of 324 atoms (18.0 Å), wasn't applied, since not every form and saddle could be followed into that cell.", "For comparison, r²SCAN by the DFT code puts the limiting saddle 0.69 eV above the same form of the interstitial, in the same supercell, where HSE06 has 0.67.", "The supercell's net moment is 0.0 μB with the interstitial at rest, and 0.0 at the saddle. Each was started from one pattern of spins, and other states of the spins or orbitals, which weren't searched, could shift the barrier.", "On the interstitial as r²SCAN had relaxed it, HSE06 found forces of 0.06 eV/Å (rms), and took 1 step, which moved atoms by up to 0.04 Å. On the saddle as r²SCAN had relaxed it, HSE06 found forces of 0.06 eV/Å (rms), and took 1 step, which moved atoms by up to 0.05 Å.", "To the potential this lattice is squeezed, with a mean pressure of 3.6 GPa, which can shift its own values. PET-OMat learned the oxides and fluorides of Mn with a Hubbard U. PET-OMat takes no spins as input, and learned mostly from parallel ones.", "In the supercell the potential has 0.69 eV for the saddle that limits its own easiest path, and on the same structures, with no atom moved, a second potential, MACE-MPA-0, has 0.51 eV.", "The search follows a limited number of forms and hops, and can miss a lower path. Of 4 candidate hops, all were followed to a saddle, and 2 of those proved to be several hops in a row.", "The remaining notes are on the crystal's structure and ground state.", "Without a U, the gap in r²SCAN of a compound with moments on an open d shell can be several times too narrow."]}, "run_times": {"this_property": ["PBEsol+U single point (9 atoms, 25 k-points, spin-polarised): 7 s on 4 vCPUs (AMD EPYC).", "HSE06 single point, 2 runs (9 atoms, 49 k-points, spin-polarised): 21 to 25 s each on 16 vCPUs (AMD EPYC).", "HSE06 single point, 6 runs (82 atoms, 1 k-point, spin-polarised, charged cell): 2.1 to 2.5 min each on 32 vCPUs (AMD EPYC), summing to 14 min.", "r²SCAN single point (9 atoms, 49 k-points, spin-polarised): 12 s on 4 vCPUs (AMD EPYC).", "r²SCAN single point, 6 runs (82 atoms, 1 k-point, spin-polarised, charged cell): 24 to 32 s each on 16 vCPUs (AMD EPYC), summing to 2.8 min.", "The learned potential PET-OMat, relaxations and nudged elastic bands for an interstitial's hops, then single points of the smaller cell in MACE-MPA-0 (82 atoms, at least 4 paths, minima and saddles relaxed again with 325 atoms): 11 min on 16 vCPUs (Intel Xeon).", "The learned potential PET-OMat, finite-difference Hessian to precondition DFT's steps, 3 runs (82 atoms): 50 to 58 s each on 4 vCPUs (AMD EPYC), summing to 2.7 min.", "Together these used 11 vCPU-hours."]}}